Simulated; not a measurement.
{"formula": "Zr5Ge3", "space_group": "P6_3/mcm", "property": "orbital make-up of the electronic states", "method": {"name": "r²SCAN, with Löwdin's projections of the states", "program": "our DFT code", "known_error": "In our tests on 61 crystals, our DFT code and VASP agreed within 0.05 eV on a centre and 1 point on a share nine times in ten, but another choice of orbitals often changes a share by 10 to 60% of itself, and typically moves a centre by 0.1 eV, or by 0.3 for an early metal's d and 0.7 for a metal's p."}, "notes": ["Our DFT code projects the states on free atoms' orbitals, made orthogonal by Löwdin's method, and our own script averages over energy, so counts and shares are approximate.", "A shell's centre is the mean energy of the middle 80% of its filled states, over all its element's atoms, and its marks are the means around their 10% and 90% points. Its count includes its share of the bonds, so a formally empty shell has one too.", "Energies are from the Fermi level, and states are counted down to −17 eV. A shell may have gaps between its marks, so its centre is a mean and needn't be a level. Weight in a distant band can pull a mark far out, and the centre too.", "Densities of states are of both spins, and are converged to about 5%, except beside narrow peaks and in dips. Those at the Fermi level are averaged over about 0.1 eV, so beside a steep edge they take in its tail.", "The rest of the states lies in shells that aren't named, such as most elements' outer s, or in no orbital, as between the atoms. Most metals' empty p shells aren't projected on, so their neighbours' counts and shares take in part of that weight."], "values": {"filled_shells": {"Zr 4d": {"electrons_per_atom": 3.1, "centre_eV": -1.92, "lower_mark_eV": -5.5, "upper_mark_eV": -0.5}, "Ge 4s": {"electrons_per_atom": 1.3, "centre_eV": -8.98, "lower_mark_eV": -9.9, "upper_mark_eV": -6.7}, "Ge 4p": {"electrons_per_atom": 3.1, "centre_eV": -2.87, "lower_mark_eV": -4.5, "upper_mark_eV": -1.5}}, "states_at_the_fermi_level_per_eV_per_atom": 0.42, "mean_states_per_eV_per_atom_in_ranges_from_the_fermi_level": {"−1.5 to 0 eV": 0.7, "−0.3 to 0 eV": 0.42, "0 to 0.3 eV": 0.48, "0 to 1.5 eV": 0.64}, "shares_at_the_fermi_level_percent": {"Zr 4d": 88, "Ge 4p": 7, "the rest": 5}, "states_at_the_fermi_level_per_eV_per_atom_of_its_element": {"Zr 4d": 0.59, "Ge 4s": 0.005, "Ge 4p": 0.073}}, "structure": {"cell": {"a": 8.085, "c": 5.613}, "sites": [["Zr", "4d", "1/3", "2/3", 0], ["Zr", "6g", 0.2541, 0, 0.25], ["Ge", "6g", 0.6126, 0, 0.25]], "relaxed_in": "r²SCAN", "starting_structure": "a calculated one from the Materials Project"}, "ground_state": {"method": "r²SCAN", "program": "our DFT code", "energy_above_hull_meV_per_atom": 0, "magnetic_order": "none"}, "notes_on_the_results": {"notes": ["Within 1.5 eV of the Fermi level the density of states, per eV and atom and averaged over about 0.1 eV, is highest (1.26) at +0.65 eV. It stays above half of that from +0.43 to +0.88 eV. Within 1.5 eV of the Fermi level it is lowest (0.42) at −0.05 eV."]}, "run_times": {"this_property": ["Our DFT code, r²SCAN single point with density of states (16 atoms, 175 k-points, 1,200-point k-mesh for the density of states): 31 s on 16 vCPUs (AMD EPYC)."]}}